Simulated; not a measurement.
{"formula": "La2RuSe", "space_group": "P4mm", "property": "Mössbauer parameters", "of": {"nucleus": "99Ru"}, "method": {"name": "r²SCAN+rVV10", "program": "dft", "known_error": "In our tests its isomer shifts missed 11 measured ones by 0.06 mm/s on average, of a range of 1.9."}, "notes": ["The parameters are for atoms at rest. Velocities are for the γ ray of 89.4 keV. The coupling is eQVzz, for the excited level's tabulated quadrupole moment Q of +231 mb (Stone, IAEA, INDC(NDS)-0833, 2021).", "The isomer shift is against Ru metal, from the density at the nucleus by a straight line that is fitted to the measured shifts of 11 sites. Four of those are complex ions, which we calculated in salts of our own choice. We haven't compared this nucleus's calculated couplings with measured ones."], "structure": {"cell": {"a": 4.282, "c": 6.023}, "sites": [["La", "1a", 0, 0, 0], ["La", "1b", 0.5, 0.5, 0.4291], ["Ru", "1a", 0, 0, 0.3891], ["Se", "1b", 0.5, 0.5, 0.9261]], "relaxed_in": "r²SCAN+rVV10", "starting_structure": "a calculated one from the Alexandria database"}, "values": {"sites": {"Ru": {"isomer_shift_mm_per_s": -0.1, "quadrupole_coupling_mm_per_s": 0.4, "Vzz_1e21_V_per_m2": 5.21, "asymmetry": 0, "Vzz_axis": "along c (towards a neighbouring La)"}}}, "ground_state": {"method": "r²SCAN+rVV10", "program": "dft", "energy_above_hull_meV_per_atom": 76, "magnetic_order": "none"}, "notes_on_the_results": {"notes": ["By Löwdin's projections, Ru's d orbitals hold 7.60 electrons, and dxy + dx²−y² − (dxz + dyz)/2 − dz² is +0.19, with z along the axis of Vzz. These counts move charge from anions to cations, so they compare only between sites with like neighbours, and to about 0.03 electron. A positive imbalance makes Vzz more positive, but uneven p orbitals, which aren't counted, often outweigh it."]}, "run_times": {"this_property": ["r²SCAN+rVV10 single point with electric field gradients, 2 runs (4 atoms): 14 s (3,528 k-points) and 26 s (8,788 k-points) on 16 vCPUs (AMD EPYC).", "r²SCAN+rVV10 single point (4 atoms, 1,936 k-points): 44 s on 4 vCPUs (AMD EPYC).", "Together these used 14 vCPU-minutes."]}}